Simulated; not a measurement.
{"formula": "Ca2(Se2O5)(SeO3)", "space_group": "P-1", "property": "point defect", "of": {"defect": "F on O's site", "site": ["O", "2i", 0.2486, 0.0731, 0.9628]}, "method": {"name": "HSE06 supercell at one k-point, with the atoms held where r²SCAN left them after a search in PBEsol, and corrected for its size", "program": "VASP 6.6.1, with our DFT code for the band gap and the permittivities, and pydefect 0.10.1 for the correction"}, "notes": ["Only the nearest neighbours are listed, so longer bonds may be left out.", "The remaining notes are on the crystal's structure and ground state.", "The gap in r²SCAN is typically 20 to 30% too narrow, by our tests."], "caution": "Some of these results are doubtful; see the notes after them.", "values": {"host_band_gap_eV": 4.92, "stable_charges": [1, 0, -1], "transition_levels": [{"charges": "+1/0", "above_valence_band_eV": 2.67, "below_conduction_band_eV": 2.26}, {"charges": "0/-1", "above_valence_band_eV": 2.83, "below_conduction_band_eV": 2.09}]}, "structure": {"cell": {"a": 5.521, "b": 8.255, "c": 8.725, "alpha": 92.8, "beta": 95.91, "gamma": 97.33}, "sites": [["Ca", "2i", 0.2079, 0.3392, 0.0381], ["Ca", "2i", 0.258, 0.5442, 0.6525], ["Se", "2i", 0.225, 0.1774, 0.4207], ["Se", "2i", 0.2734, 0.9435, 0.8177], ["Se", "2i", 0.3242, 0.6899, 0.2396], ["O", "2i", 0.0054, 0.0222, 0.3112], ["O", "2i", 0.0484, 0.3147, 0.4782], ["O", "2i", 0.0484, 0.5733, 0.1788], ["O", "2i", 0.1819, 0.7547, 0.8702], ["O", "2i", 0.2486, 0.0731, 0.9628], ["O", "2i", 0.3674, 0.2668, 0.2798], ["O", "2i", 0.4114, 0.6267, 0.4159], ["O", "2i", 0.4903, 0.4178, 0.86]], "relaxed_in": "r²SCAN", "starting_structure": "a calculated one from the Materials Project"}, "ground_state": {"method": "r²SCAN", "program": "our DFT code", "energy_above_hull_meV_per_atom": 0, "magnetic_order": "none"}, "notes_on_the_results": {"notes": ["Charges from +1 to −1 were calculated, in a supercell of 78 atoms whose images lie 10.5 Å apart. There, at one mean-value k-point, away from Γ, VASP relaxed twelve defect structures with PBEsol, and then, with r²SCAN, the best at each charge that the defect held. A relaxation stops, often at its first step in the second functional, once it is predicted to gain under 4 meV more in the first or 8 meV in the second, and that gain is counted. One that runs out of steps may have up to 50 meV left. The size correction (after Kumagai and Oba) uses a static permittivity of 6.0 to 11.7 by axis. Of three sites it is on the one that is lowest at a charge of +1, by 0.24 and 0.36 eV in PBEsol. Its other charges were started only there, and on another site its levels may differ. Of the eight sites that O has, only three were calculated.", "VASP then ran HSE06 on three of the defect's structures and on the perfect cell, with the atoms held. Those are the states that were stable in r²SCAN or might become so, and the hybrid hasn't tested any other charge. The valence-band top is the perfect cell's highest level, moved by r²SCAN's step from its k-point to the true top, and the gap of 4.9 eV is HSE06's by our DFT code.", "As the Fermi level rises through the gap, the defect's charge goes from +1 to 0, then −1. (+1/0) lies 2.67 eV above the valence-band top and 2.26 eV below the conduction-band bottom. (0/−1) lies 2.83 eV above the valence-band top and 2.09 eV below the conduction-band bottom.", "Counting from the valence-band top, the study from r²SCAN's energies, in the same gap, has (+1/0) at 2.57 eV; (0/−1) at 2.83 eV.", "At a charge of +1, it has 1 Se at 1.87 Å and 1 Ca at 2.35 Å, where O had 1 Se at 1.65 Å and 1 Ca at 2.31 Å. At a charge of 0, with one unpaired electron and 58% of the atoms' spin on one Se, it has 1 Ca at 2.21 Å and 2 Se at 2.27 to 2.54 Å, where O had 1 Se at 1.65 Å and 1 Ca at 2.31 Å, and lies 0.7 Å off the site. At a charge of −1, it has 1 Se at 2.05 Å and 1 Ca at 2.23 Å, where O had 1 Se at 1.65 Å and 1 Ca at 2.31 Å (of which 1 Se is now 2.91 Å away), and lies 0.9 Å off the site, and one Se atom has moved 0.7 Å away from the defect's site.", "The charge 0 is stable by only 0.08 eV, which is within this method's error, so it may not be stable at all. HSE06 often makes so wide a gap too narrow, by a few tenths of an eV or, in the widest, by over 2 eV, so levels may lie further from one edge or both than is given, and one just inside the true gap may be missed."], "on_the_method": {"known_error": "Twenty donors' levels were 0.13 eV from measured ones on average, but the eight deeper than 0.1 eV were 0.3 off and the worst 1.2."}}, "run_times": {"this_property": ["Our DFT code, r²SCAN single point (26 atoms, 24 k-points): 18 s on 4 vCPUs (AMD EPYC).", "Our DFT code, HSE06 single point with band energies (26 atoms, 18 k-points, bands at 2 k-points): 3.3 min on 16 vCPUs (AMD EPYC).", "Our DFT code, r²SCAN single point with band energies (26 atoms, 64 k-points, bands at 4 k-points): 13 s on 16 vCPUs (AMD EPYC).", "Our DFT code, r²SCAN DFPT Γ-point phonons, permittivity and Born charges with their ground state (26 atoms, 24 k-points, further k-points of its own for the field's response): 90 s on 16 vCPUs (AMD EPYC).", "pydefect, finite-size charge corrections, 13 runs: 2 to 3 s each on 4 vCPUs (AMD EPYC), summing to 28 s.", "Its runs, timed or not, include those on the perfect crystal, and the semilocal search for the defect's structures."]}}